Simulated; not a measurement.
{"formula": "Sm3TaO7", "space_group": "C222_1", "property": "refractive index and optical absorption", "method": {"name": "r²SCAN by independent particles, moved to HSE06's gap, without excitons, local fields, phonons or spin–orbit coupling", "program": "our DFT code"}, "notes": ["The 4f electrons of Sm are held in the core, so every transition from or to them is missing, and the real crystal can absorb light below these onsets.", "The onsets share the error of HSE06's gap. In our tests on 35 oxides of early transition metals to which it gave over 4 eV, HSE06's gap was always wider than the measured one, mostly an edge of absorption, by 1.0 eV on average.", "Coordinates of k are in the reciprocal axes of the conventional cell.", "The remaining notes are on the crystal's structure and ground state.", "Sm is calculated as trivalent, with its 4f electrons held in the core, so their moment and levels are left out. Its PAW file is pslibrary's, regenerated with an added f projector that was set by agreement with VASP.", "Sm's empty 4f level may really lie below the conduction band, and narrow the gap.", "The gap in r²SCAN is usually too narrow, unless a real 4f level lies inside it.", "With spin–orbit coupling a gap in r²SCAN is usually too narrow, so it needn't be nearer the real one than the gap without.", "The ground state's values with spin–orbit coupling are our DFT code's without it, plus the changes that VASP finds in r²SCAN, since our DFT code can't add it with our PAW files that hold 4f electrons in the core."], "caution": "Some of these results are doubtful; see the notes after them.", "values": {"refractive_index_at_long_wavelengths": 2.01, "electronic_permittivity": 4.04, "refractive_index_at_589_nm": 2.05, "refractive_index_at_589_nm_by_polarisation": {"along a": 2.06, "along b": 2.07, "along c": 2.01}, "birefringence_at_long_wavelengths": 0.047, "birefringence_at_589_nm": 0.052, "abbe_number": 39, "onset_of_direct_absorption_at_1_per_μm_eV": 5.49, "onset_above_band_gap_eV": 0.37, "onset_of_direct_absorption_at_10_per_μm_eV": 5.93, "direct_absorption_at_589_nm_per_μm": 0, "efficiency_of_an_ideal_solar_cell_0.5_μm_thick_by_direct_absorption_percent": 0.0}, "structure": {"cell": {"a": 7.666, "b": 10.71, "c": 7.57}, "sites": [["Sm", "4a", 0.0338, 0, 0], ["Sm", "8c", 0.2325, 0.2687, 0.7588], ["Ta", "4a", 0.5016, 0, 0], ["O", "4b", 0, 0.1294, 0.25], ["O", "4b", 0, 0.5619, 0.25], ["O", "4b", 0, 0.8624, 0.25], ["O", "8c", 0.1758, 0.3733, 0.0412], ["O", "8c", 0.2013, 0.3787, 0.477]], "relaxed_in": "r²SCAN", "starting_structure": "a measured one from the Crystallography Open Database"}, "ground_state": {"method": "r²SCAN", "program": "our DFT code", "energy_above_hull_meV_per_atom": 0, "magnetic_order_without_4f_moments": "none"}, "notes_on_the_results": {"notes": ["Every transition is moved up by 1.07 eV, which makes the least direct gap 5.37 eV, as in HSE06. The band gap in HSE06 is 5.12 eV, and without phonons nothing is absorbed between the two.", "The transition across r²SCAN's least direct gap, at a point near k = (0.08, 0, 0), is forbidden or nearly so: its Kane energy 2|p|²/m is under 0.01 eV. The first transition at that point whose mean Kane energy is 1 eV or more lies 0.63 eV higher.", "Some polarisation reaches 1 per μm at 5.47 eV, and at 5.63 eV all of them do, a spread of 0.16 eV. By axis, it is first reached at 5.48 eV along a, 5.63 eV along b and 5.47 eV along c.", "Up to 12 eV, the mean ε₂, smoothed, has peaks of 4.8 at 7.0 eV and 5.5 at 9.5 eV.", "Spin–orbit coupling, which is left out, narrows the least direct gap by an estimated 0.12 eV, and may move the onsets by as much.", "The remaining notes are on the crystal's structure and ground state.", "The ground state's band edges weren't searched for again with spin–orbit coupling, so its gap with that may be too wide."], "on_the_method": {"known_error": "We have no test with 4f electrons held in the core, and in our tests on 54 other crystals with direct gaps over 1.2 eV, it missed the refractive index measured below the gap by 3% on average."}}, "run_times": {"this_property": ["Our DFT code, HSE06 single point with band energies (22 atoms, 3×3×3 k-mesh, bands at 8 k-points): 3.8 min on 16 vCPUs (AMD EPYC).", "Our DFT code, r²SCAN single point with independent-particle optics, 2 runs (22 atoms, 60 k-points): 52 s (1 k-point for the optics, 79 empty bands) and 5.7 min (107 empty bands) on 4 vCPUs (AMD EPYC).", "Together these used 87 vCPU-minutes."]}}